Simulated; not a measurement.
{"formula": "K3PdCl5", "space_group": "P4/mbm", "property": "refractive index and optical absorption", "method": {"name": "r²SCAN+rVV10 by independent particles, moved to HSE06's gap, without excitons, local fields, phonons or spin–orbit coupling", "program": "dft", "known_error": "In our tests on 54 crystals with direct gaps over 1.2 eV, it missed the refractive index measured below the gap by 3% on average, while Abbe numbers were about a quarter too high, and absorption near the edge was often only half the measured."}, "notes": ["If this gap lies between the filled and the empty d levels of Pd, excitations within that shell can absorb light far below it.", "The onsets share the error of HSE06's gap. We have no test on such crystals, and in our tests on nine compounds of Pd, Pt or Ir without moments, none an oxide, fluoride or chloride, HSE06 missed the measured gap by 0.3 eV on average, either way.", "The remaining notes are on the crystal's structure and ground state.", "In our tests on compounds of Rh, Ir, Pd, Pt or Au with oxygen or a halogen, the gap in r²SCAN+rVV10 was typically 30 to 50% narrower than HSE06's, which may itself be too wide."], "values": {"refractive_index_at_long_wavelengths": 1.74, "electronic_permittivity": 3.02, "refractive_index_at_589_nm": 1.78, "refractive_index_at_589_nm_by_polarisation": {"across c": 1.75, "along c": 1.85}, "birefringence_at_long_wavelengths": 0.082, "birefringence_at_589_nm": 0.097, "abbe_number": 21, "onset_of_direct_absorption_at_1_per_μm_eV": 3.3, "onset_above_band_gap_eV": 0.14, "onset_of_direct_absorption_at_10_per_μm_eV": 3.86, "direct_absorption_at_589_nm_per_μm": 0, "efficiency_of_an_ideal_solar_cell_0.5_μm_thick_by_direct_absorption_percent": 2.0}, "structure": {"cell": {"a": 8.11, "c": 7.376}, "sites": [["K", "2a", 0, 0, 0], ["K", "4h", 0.1597, 0.6597, 0.5], ["Pd", "2d", 0, 0.5, 0], ["Cl", "2b", 0, 0, 0.5], ["Cl", "8k", 0.3561, 0.8561, 0.2171]], "relaxed_in": "r²SCAN+rVV10", "starting_structure": "a calculated one from the Alexandria database"}, "ground_state": {"method": "r²SCAN+rVV10", "program": "dft", "energy_above_hull_meV_per_atom": 33, "magnetic_order": "none"}, "notes_on_the_results": {"notes": ["Every transition is moved up by 1.22 eV, which makes the least direct gap 3.24 eV, as in HSE06. The band gap in HSE06 is 3.16 eV, and without phonons nothing is absorbed between the two.", "The transition across r²SCAN+rVV10's least direct gap, at Z, is forbidden or nearly so: its Kane energy 2|p|²/m is under 0.01 eV. The first transition at that point whose mean Kane energy is 1 eV or more lies 1.77 eV higher.", "The polarisations' onsets lie close together: their spread, from where one reaches 1 per μm to where all do, is 0.06 eV.", "Up to 10 eV, the mean ε₂, smoothed by 0.1 eV, has peaks of 1.2 at 4.0 eV, 2.7 at 5.1 eV, 5.5 at 6.3 eV and 2.8 at 7.7 eV.", "Sunlight (AM1.5G) offers 1.2 mA/cm² above the band gap of 3.16 eV, of which a film 500 nm thick on a mirror, with no reflection at its front, absorbs 0.8 by direct transitions. With only the radiative loss of a perfect absorber with that gap, a film's efficiency would be 2.0%."]}, "run_times": {"this_property": ["HSE06 single point with band energies (18 atoms, 3×3×3 k-mesh, bands at 5 k-points): 41 s on 16 vCPUs (Intel Xeon).", "r²SCAN+rVV10 single point with independent-particle optics (18 atoms, 36 k-points, 177 bands, k·p interpolation between the k-points): 64 s on 4 vCPUs (Intel Xeon).", "r²SCAN+rVV10 single point with independent-particle optics (18 atoms, 36 k-points, 1 k-point for the optics, 43 empty bands): 33 s on 4 vCPUs (Intel Xeon).", "Together these used 17 vCPU-minutes."]}}